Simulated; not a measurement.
{"formula": "PdTi2S4", "space_group": "C2/m", "property": "band gap", "method": {"name": "HSE06, without phonons or spin–orbit coupling", "program": "dft", "known_error": "In our tests HSE06 closed several narrow gaps, of up to 0.3 eV, and an optical one of 0.75 eV. A zero can also be false where the real crystal has a lower symmetry."}, "notes": ["The calculation keeps the crystal's symmetry, so it could miss a gap that needs orbitals or charges to order, or atoms to pair."], "values": {"band_gap_eV": 0.0}, "structure": {"cell": {"a": 13.32, "b": 3.446, "c": 5.948, "beta": 116.48}, "sites": [["Pd", "2a", 0, 0, 0], ["Ti", "4i", 0.2553, 0, 0.2507], ["S", "4i", 0.1288, 0, 0.7968], ["S", "4i", 0.367, 0, 0.6999]], "relaxed_in": "r²SCAN", "starting_structure": "a calculated one from the Alexandria database"}, "ground_state": {"method": "r²SCAN", "program": "dft", "energy_above_hull_meV_per_atom": 7, "band_gap_eV": 0.0, "magnetic_order": "none"}, "notes_on_the_results": {"notes": ["The valence and conduction bands overlap, by at least 0.60 eV."]}, "run_times": {"this_property": ["HSE06 single point with band energies (7 atoms, 135 k-points, bands at 11 k-points): 20 s on 16 vCPUs (AMD EPYC).", "HSE06 single point (7 atoms, 135 k-points): 18 s on 16 vCPUs (AMD EPYC).", "Together these used 10 vCPU-minutes."]}}